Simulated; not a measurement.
{"formula": "Sb2S3", "space_group": "C2/m", "property": "point defect", "of": {"defect": "S vacancy", "site": ["S", "4i", 0.4263, 0, 0.6556]}, "method": {"name": "DD-RSH-CAM supercell at one k-point, with the atoms held where r²SCAN+rVV10 left them after a search in PBEsol, and corrected for its size", "program": "VASP 6.6.1, with our DFT code for the band gap and the permittivities, and pydefect 0.10.1 for the correction", "known_error": "Seven anion vacancies' levels were 0.2 eV from measured ones on average."}, "notes": ["Charges from +2 to 0 were calculated, in a supercell of 50 atoms whose images lie 11.2 Å apart. There, at one mean-value k-point, away from Γ, VASP relaxed nine defect structures with PBEsol, and then, with r²SCAN+rVV10, the best at each charge that the defect held. A relaxation stops, often at its first step in the second functional, once it is predicted to gain under 4 meV more in the first or 8 meV in the second, and that gain is counted. One that runs out of steps may have up to 50 meV left. The size correction (after Kumagai and Oba) uses a static permittivity of 9 to 70 by axis. Of three sites it is on the one that is lowest at a charge of +2, by 0.15 and 0.71 eV in PBEsol. Its other charges were started only there, and on another site its levels may differ.", "The remaining notes are on the crystal's structure and ground state.", "The gap in r²SCAN+rVV10 is typically 20 to 30% too narrow, by our tests."], "caution": "Some of these results are doubtful; see the notes after them.", "structure": {"cell": {"a": 13.762, "b": 3.805, "c": 11.176, "beta": 80.95}, "sites": [["Sb", "4i", 0.1284, 0, 0.4894], ["Sb", "4i", 0.2847, 0, 0.8319], ["S", "4i", 0.1342, 0, 1.0729], ["S", "4i", 0.2925, 0, 0.3682], ["S", "4i", 0.4263, 0, 0.6556]], "relaxed_in": "r²SCAN+rVV10", "starting_structure": "a guess, made by putting other elements into a known structure and scaling its cell"}, "values": {"host_band_gap_eV": 1.75, "stable_charges": null, "transition_levels": [{"charges": "+2/0", "above_valence_band_eV": null, "below_conduction_band_eV": null}]}, "ground_state": {"method": "r²SCAN+rVV10", "program": "our DFT code", "energy_above_hull_meV_per_atom": 50, "magnetic_order": "none"}, "notes_on_the_results": {"notes": ["VASP then ran DD-RSH-CAM on two of the defect's structures and on the perfect cell, with the atoms held. Those are the states that were stable in r²SCAN or might become so, and the hybrid hasn't tested any other charge. The valence-band top is the perfect cell's highest level, moved by r²SCAN's step from its k-point to the true top, and the gap of 1.7 eV is DD-RSH-CAM's by our DFT code. These values leave out spin–orbit coupling, which narrows the ground state's gap by 0.04 eV. DD-RSH-CAM's share of exact exchange falls from 100% at short range to 12% at long range, which is the inverse of the crystal's electronic permittivity, and is half way between at 0.4 Å.", "As the Fermi level rises through the gap, the defect's charge seems to go from +2 to 0. (+2/0) isn't settled: at a charge of +1, the search for a trapped electron found only one that has at most a quarter of its orbital on any one atom, and whose depth this method can't give. Whatever that state's energy, the charges +2 and 0 cross 1.21 eV above the valence-band top and 0.54 eV below the conduction-band bottom. The charge of 0 may not be stable at all, since the state at a charge of +1 may lie lower. No negative state was found to be stable in the gap.", "Counting from the valence-band top, the study from r²SCAN+rVV10's energies, in HSE06's gap of 1.6 eV, has (+2/0) unsettled at 1.02 eV. Not all of that study's levels are settled.", "At a charge of +2, its 3 nearest Sb (at first 2.54 to 2.68 Å away) move by 0.2 to 0.7 Å outwards. At a charge of 0, its 3 nearest Sb (at first 2.54 to 2.68 Å away) move by up to 0.2 Å outwards and 0.6 Å inwards.", "No run was made at a negative charge, since the search stops where PBEsol shows no level of the defect's own for more electrons, so such a state isn't ruled out.", "The study in r²SCAN has these doubts, which the hybrid hasn't tested. With the Fermi level at the conduction-band bottom, Sb on S's site and a distant vacancy of Sb together cost 2.4 eV less, so there this vacancy may turn into such a pair. A separate search, for the crystal's doping limits, found this defect lower, with a formation energy at the valence-band top of 3.71 eV at a charge of −2, though perhaps on another site. So a stable charge or a level may be missing or wrong here.", "The remaining notes are on the crystal's structure and ground state.", "The crystal's relaxation moved far from the starting structure.", "Started from a learned potential's guess instead, DFT relaxes the crystal into another form, with space group C2/m and 26.08 Å³ per atom, which is 12 meV per atom lower.", "The crystal lies 50 meV per atom above another structure of this formula, one from the Materials Project in space group Pnma."]}, "run_times": {"this_property": ["Our DFT code, r²SCAN DFPT permittivity and Born charges with their ground state (10 atoms, 96 k-points, further k-points of its own for the field's response): 35 s on 16 vCPUs (AMD EPYC).", "Our DFT code, RPA@r²SCAN dielectric matrix at one q-point with its ground state (10 atoms, 3 k-points, 1,206 empty bands, 150 eV screening cutoff): 23 s on 16 vCPUs (AMD EPYC).", "Our DFT code, DD-RSH-CAM single point (10 atoms, 60 k-points): 94 s on 16 vCPUs (Intel Xeon).", "Our DFT code, DD-RSH-CAM's screened stand-in single point with band energies (10 atoms, 60 k-points, bands at 3 k-points): 2.7 min on 16 vCPUs (AMD EPYC).", "Our DFT code, r²SCAN single point, 2 runs (10 atoms): 7 s (36 k-points) and 14 s (144 k-points) on 4 vCPUs (AMD EPYC).", "Our DFT code, r²SCAN single point with band energies (10 atoms, 36 k-points, bands at 98 k-points): 6 s on 16 vCPUs (AMD EPYC).", "Our DFT code, r²SCAN single point with band energies, 2 runs (10 atoms, 36 k-points): 9 s (bands at 15 k-points) and 12 s (bands at 31 k-points) on 4 vCPUs (AMD EPYC).", "Our DFT code, HSE06 single point with band energies (10 atoms, 60 k-points, bands at 3 k-points): 2.5 min on 16 vCPUs (AMD EPYC).", "Our DFT code, r²SCAN single point with band energies (10 atoms, 96 k-points, bands at 4 k-points): 12 s on 4 vCPUs (Intel Xeon).", "Our DFT code, r²SCAN DFPT Γ-point phonons, permittivity and Born charges with their ground state (10 atoms, 96 k-points, further k-points of its own for the field's response): 47 s on 16 vCPUs (AMD EPYC).", "Our DFT code, r²SCAN DFPT Γ-point phonons with their ground state (10 atoms, 405 k-points): 82 s on 16 vCPUs (AMD EPYC).", "pydefect, finite-size charge corrections, 13 runs: 2 to 7 s each on 4 vCPUs, summing to 42 s.", "Its runs, timed or not, include those on the perfect crystal, and the semilocal search for the defect's structures."]}}